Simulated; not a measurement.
{"formula": "KLa2Cl7", "space_group": "Cmmm", "property": "relaxed structure and formation energy", "method": {"name": "r²SCAN+rVV10", "program": "dft"}, "notes": ["A learned potential took the relaxation's first steps, and DFT finished it. No distortion of lower symmetry was looked for, except any that an order of spins or orbitals brings, so the crystal may be unstable against one.", "The hull is built from a list of measured and predicted phases of these elements, in the same method. Most of those were relaxed by a learned potential and then loosely by DFT, which in a few left the potential's cell as it was.", "A label such as Cl1 counts that element's sites, in the structure's order.", "The formation energy is relative to bcc K, double hcp La and Cl₂ molecules.", "The gap of a halide in r²SCAN+rVV10 is typically 25 to 35% too narrow, by our tests."], "structure": {"cell": {"a": 8.832, "b": 13.933, "c": 5.49}, "sites": [["K", "2a", 0, 0, 0], ["La", "4j", 0, 0.3001, 0.5], ["Cl", "2c", 0.5, 0, 0.5], ["Cl", "4i", 0, 0.2676, 0], ["Cl", "8q", 0.1896, 0.1338, 0.5]], "relaxed_in": "r²SCAN+rVV10", "before_relaxation": {"source": "a calculated one from the Alexandria database", "space_group": "Cmmm", "cell": {"a": 8.896, "b": 14.17, "c": 5.563}, "sites": [["K", "2a", 0, 0, 0], ["La", "4j", 0, 0.3018, 0.5], ["Cl", "2c", 0.5, 0, 0.5], ["Cl", "4i", 0, 0.2807, 0], ["Cl", "8q", 0.1883, 0.1369, 0.5]]}}, "values": {"formation_energy_eV_per_atom": -2.653, "energy_above_hull_meV_per_atom": 120, "cohesive_energy_eV_per_atom": 4.51, "band_gap_eV": 4.43, "gap_is_direct": true, "least_direct_gap_eV": 4.43, "density_g_per_cm3": 2.78, "volume_Å3_per_atom": 33.78, "magnetic_order": "none", "dimensions_of_bonding": 3, "is_polar": false, "nearest_neighbours_Å": {"La–Cl": 2.78, "K–Cl": 3.72}, "neighbours": {"K": "10 Cl (8 at 3.72 and 2 at 3.73 Å)", "La": "7 Cl (3 at 2.78, 2 at 2.86 and 2 at 2.89 Å) [LaCl₇ pentagonal bipyramid]", "Cl1": "2 La at 2.78 Å (180° apart)", "Cl2": "2 La at 2.78 Å (161° apart) and 1 K at 3.73 Å", "Cl3": "2 La at 2.86 and 2.89 Å (107° apart) and 2 K at 3.72 Å"}, "lowest_mixture_of_other_formulas": [{"formula": "KLaCl4", "space_group": "Pnma", "share_of_atoms": 0.6, "formation_energy_eV_per_atom": -2.708, "structure_is_from": "Alexandria"}, {"formula": "LaCl3", "space_group": "P6_3/m", "share_of_atoms": 0.4, "formation_energy_eV_per_atom": -2.871, "structure_is_from": "the Materials Project"}], "energy_above_that_mixture_meV_per_atom": 120}, "notes_on_the_results": {"notes": ["Through its 7 Cl, La shares edges with 2 La, and corners with 3 La. That count leaves out K.", "Another structure of this formula, one built by analogy with a form of KSm₂Cl₇, in space group P2_1/c, lies 74 meV per atom below the crystal. That structure has a formation energy of −2.727 eV per atom and 26.8 Å³ per atom, and is listed with 40 atoms in its primitive cell. On its own mesh of k-points, that structure's gap is 4.2 eV in r²SCAN+rVV10.", "No moments survive from a start with parallel spins.", "The band gap is direct, at the zone-boundary point k = (0, 0, 0.5). The valence bands are as high at Γ, to within 0.01 eV. Here k is in the reciprocal axes of the conventional cell."], "on_the_method": {"known_error": "On compounds with a large volume per atom in our tests, it missed measured formation enthalpies by 0.06 eV per atom and volumes by 1.7% on average. Its competing phases and elements may have used any of our builds. Put on one zero, their energies agreed within 0.13 meV per atom in nine of ten, but about one magnetic run in fifty ended in another state."}}, "run_times": {"relaxation_and_ground_state": ["The learned potential PET-MAD, first guess at the structure, which DFT may not use (10 atoms): 9 s on 4 vCPUs (Intel Xeon).", "r²SCAN+rVV10 single point (10 atoms, 32 k-points, spin-polarised): 22 s on 4 vCPUs (Intel Xeon).", "r²SCAN+rVV10 relaxation (10 atoms, 32 k-points, 6 steps): 29 s on 4 vCPUs (Intel Xeon).", "r²SCAN+rVV10 relaxation (10 atoms, 120 k-points, 2 steps): 5 s on 16 vCPUs (AMD EPYC).", "r²SCAN+rVV10 single point with band energies (10 atoms, 32 k-points, bands at 59 k-points): 12 s on 16 vCPUs (Intel Xeon).", "r²SCAN+rVV10 single point with band energies (10 atoms, 32 k-points, bands at 30 k-points): 20 s on 4 vCPUs (Intel Xeon).", "Together these used 9.9 vCPU-minutes."]}}